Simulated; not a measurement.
{"material": "amorphous Al₆₅B₃₅ oxide", "family": "silicate glasses and oxynitrides", "design": {"base": "Al", "second": "B", "second_percent": 35, "third": null, "third_percent": 0, "fourth": null, "fourth_percent": 0, "nitrogen": 0}, "nominal_atomic_percent": {"Al": 26.0, "B": 14.0, "O": 60.0}, "method": "One cell of this glass, which learned potentials quenched from the melt and DFT then relaxed. One cell's values scatter about the glass's. Springs kept the hot anions from pairing. So fast a quench leaves more disorder than a real glass has, and the composition may really crystallise or unmix. VASP then calculated the cells in r²SCAN+rVV10 at one k-point, without spin. A cell counts as relaxed if no force is over 0.15 eV/Å. A learned potential proposes how the ions follow a strain or a field, and directions in which it slides are pinned. That can leave one cell's modulus a fifth too high. The moduli are Voigt's averages, an upper bound. Neighbours are counted within 1.32 times the cation's usual distance to its three nearest anions, and their means are over the cations. The mean bond length averages each kind of bond's median. The formation energy is from the elements' crystals and molecules, whose runs had their own cutoff and k-meshes, with no correction. The electrons' responses are plain r²SCAN's. The spectrum is of independent electrons on a finer mesh, with the empty bands raised by HSE06's shift. Tauc's line is fitted where α is 30,000 to 200,000 per cm, and no gap is given where it ends well below the cells' lowest transitions. The index is at 633 nm, from ε∞ in a finite field, with that spectrum's dispersion.", "check_against_measurements": {"summary": "Against measurements on dense films and bulk glasses of oxides and oxynitrides, this method's mean error, and its root-mean-square error in a change, were: density 1% low and 5% (45 cases); Young's modulus 18% low and 21% (29 cases); index 1% high and 3% (34 cases); dielectric constant κ 3% low and 37% (76 cases); Tauc gap 13% low and 23% (31 cases, and 1 with no value). Over amorphous materials of all sorts, they were 1% high and 2% for 50 bond lengths, and 1% high and 13% for 53 coordination numbers. No formation energy or thermal conductivity was compared.", "properties": {"density": {"bar": "met", "least_change_taken_as_resolved": "12%"}, "Young's modulus": {"bar": "missed, with an error in a change of 21% (23% among films), against a bar of 11% and 64% for predicting no change", "least_change_taken_as_resolved": "26%"}, "refractive index": {"bar": "missed, with an error in a change of 4.1% among films, against a bar of 3.5% and 19% for predicting no change", "least_change_taken_as_resolved": "7%"}, "dielectric constant κ": {"bar": "missed, with an error in a change of 37% (45% among films), against a bar of 15% and 90% for predicting no change", "least_change_taken_as_resolved": "57%"}, "Tauc gap": {"bar": "missed, with an error in a change of 23%, against a bar of 9% and 39% for predicting no change", "least_change_taken_as_resolved": "26%"}, "mean bond length": {"bar": "missed, with an error in a change of 2.7% among films, against a bar of 2% and 22% for predicting no change", "least_change_taken_as_resolved": "4%"}, "mean coordination number": {"bar": "missed, with an error in a change of 13% (15% among films), against a bar of 10% and 69% for predicting no change", "least_change_taken_as_resolved": "17%"}}}, "atoms_in_the_cell": {"Al": 26, "B": 14, "O": 60}, "density_g_per_cm3": 2.732, "youngs_modulus_gpa": 114.105, "mean_coordination": 4.0, "mean_bond_length_angstrom": 1.689, "formation_energy_ev_per_atom": -2.969, "bulk_modulus_gpa": 89.007, "shear_modulus_gpa": 44.353, "failures": [], "structure_from_the_learned_potential": {"cubic_cell_side_angstrom": 10.335, "positions_angstrom": {"Al": [[8.217, 2.823, 1.217], [1.734, 6.418, 2.571], [1.796, 7.88, 8.756], [2.776, 9.367, 2.474], [9.064, 5.453, 1.555], [3.042, 5.058, 9.993], [4.518, 7.313, 8.37], [6.583, 5.582, 0.028], [7.026, 2.624, 8.886], [8.054, 0.449, 6.426], [0.255, 8.025, 1.224], [3.869, 4.506, 6.907], [0.502, 4.086, 6.243], [0.583, 1.513, 8.592], [7.158, 8.069, 8.373], [5.714, 8.096, 3.11], [8.918, 8.588, 3.956], [1.441, 9.089, 5.847], [5.14, 1.731, 6.572], [7.719, 6.154, 4.478], [7.812, 8.307, 1.05], [9.752, 7.06, 6.804], [3.862, 2.34, 9.188], [8.016, 5.202, 7.428], [9.523, 2.369, 4.105], [4.967, 3.858, 4.141]], "B": [[7.543, 4.222, 2.986], [4.649, 2.074, 1.69], [0.719, 0.174, 3.69], [8.881, 2.585, 6.818], [4.444, 5.948, 1.433], [0.529, 3.514, 0.209], [6.578, 10.161, 4.769], [3.858, 9.496, 9.993], [2.501, 5.223, 4.816], [3.93, 8.026, 4.728], [5.66, 6.884, 6.262], [5.622, 10.164, 0.953], [8.835, 9.746, 8.839], [2.602, 0.793, 7.184]], "O": [[3.0, 8.359, 5.608], [5.79, 8.06, 7.175], [3.714, 5.037, 4.284], [5.408, 2.083, 8.301], [2.478, 1.419, 8.449], [6.864, 6.077, 6.078], [9.152, 7.234, 5.144], [6.379, 0.777, 5.813], [3.862, 8.288, 3.354], [0.222, 6.295, 1.678], [3.156, 9.563, 0.793], [9.906, 0.144, 8.959], [8.391, 6.902, 7.964], [8.625, 5.173, 3.257], [0.627, 8.151, 9.927], [3.98, 2.411, 0.551], [5.982, 7.087, 9.421], [6.284, 9.065, 1.505], [0.881, 7.987, 7.164], [2.056, 0.239, 3.473], [10.31, 2.751, 7.4], [5.383, 6.627, 2.061], [8.056, 9.03, 9.759], [7.257, 4.354, 1.475], [1.544, 8.17, 2.369], [1.478, 4.427, 0.016], [3.415, 8.864, 8.821], [5.145, 10.007, 9.973], [0.557, 2.242, 10.153], [7.393, 7.586, 3.444], [0.25, 9.403, 4.518], [8.01, 6.587, 0.658], [2.945, 6.524, 8.974], [9.045, 1.665, 5.667], [4.808, 5.148, 0.328], [8.183, 3.741, 6.476], [8.123, 2.819, 3.018], [2.258, 4.656, 6.118], [4.828, 3.329, 5.896], [4.632, 6.086, 7.006], [4.675, 2.823, 2.807], [5.12, 7.339, 4.965], [8.224, 9.466, 7.582], [9.646, 3.876, 0.875], [3.535, 3.962, 8.559], [0.279, 3.548, 4.642], [9.974, 5.368, 7.04], [7.921, 9.784, 4.871], [7.453, 1.907, 0.046], [8.06, 1.77, 7.729], [5.362, 0.872, 1.742], [1.588, 6.007, 4.24], [3.714, 0.801, 6.479], [9.199, 8.736, 2.076], [6.546, 4.595, 3.905], [10.145, 1.02, 3.208], [5.69, 9.714, 3.961], [3.066, 5.927, 1.509], [1.429, 0.246, 6.789], [7.177, 4.469, 8.942]]}}, "structure_relaxed_by_dft": {"cubic_cell_side_angstrom": 10.329, "positions_angstrom": {"Al": [[8.212, 2.805, 1.228], [1.732, 6.426, 2.568], [1.796, 7.881, 8.745], [2.784, 9.378, 2.453], [9.058, 5.439, 1.554], [3.034, 5.059, 9.98], [4.518, 7.317, 8.364], [6.573, 5.573, 0.032], [7.019, 2.609, 8.894], [8.055, 0.446, 6.434], [0.251, 8.021, 1.214], [3.861, 4.514, 6.899], [0.508, 4.081, 6.253], [0.596, 1.501, 8.589], [7.156, 8.063, 8.381], [5.708, 8.089, 3.112], [8.919, 8.58, 3.957], [1.433, 9.073, 5.843], [5.142, 1.74, 6.559], [7.718, 6.152, 4.476], [7.797, 8.292, 1.069], [9.743, 7.052, 6.808], [3.858, 2.351, 9.176], [8.014, 5.192, 7.426], [9.516, 2.364, 4.108], [4.947, 3.861, 4.139]], "B": [[7.528, 4.216, 2.99], [4.636, 2.081, 1.69], [0.72, 0.177, 3.675], [8.886, 2.582, 6.818], [4.438, 5.938, 1.437], [0.533, 3.504, 0.208], [6.582, 10.156, 4.768], [3.863, 9.507, 9.968], [2.484, 5.231, 4.815], [3.926, 8.031, 4.725], [5.663, 6.881, 6.257], [5.626, 10.165, 0.945], [8.843, 9.734, 8.852], [2.605, 0.79, 7.17]], "O": [[2.996, 8.359, 5.608], [5.796, 8.062, 7.176], [3.697, 5.04, 4.278], [5.404, 2.084, 8.292], [2.485, 1.42, 8.441], [6.867, 6.069, 6.075], [9.147, 7.228, 5.147], [6.382, 0.778, 5.817], [3.862, 8.301, 3.349], [0.215, 6.296, 1.684], [3.162, 9.583, 0.776], [9.92, 0.133, 8.961], [8.383, 6.89, 7.968], [8.617, 5.17, 3.257], [0.615, 8.131, 9.909], [3.975, 2.416, 0.543], [5.976, 7.079, 9.42], [6.271, 9.056, 1.505], [0.878, 7.974, 7.158], [2.057, 0.248, 3.456], [10.319, 2.747, 7.404], [5.38, 6.621, 2.061], [8.057, 9.016, 9.773], [7.256, 4.343, 1.469], [1.554, 8.175, 2.342], [1.469, 4.429, 10.325], [3.41, 8.87, 8.797], [5.16, 10.005, 9.952], [0.56, 2.228, 10.152], [7.392, 7.586, 3.439], [0.256, 9.391, 4.507], [8.001, 6.576, 0.666], [2.947, 6.53, 8.969], [9.054, 1.652, 5.67], [4.801, 5.138, 0.327], [8.187, 3.739, 6.462], [8.115, 2.814, 3.029], [2.249, 4.662, 6.122], [4.82, 3.339, 5.893], [4.63, 6.088, 7.002], [4.654, 2.824, 2.812], [5.12, 7.341, 4.959], [8.221, 9.457, 7.592], [9.643, 3.862, 0.886], [3.54, 3.972, 8.549], [0.29, 3.538, 4.65], [9.969, 5.362, 7.042], [7.925, 9.771, 4.878], [7.44, 1.883, 0.06], [8.06, 1.77, 7.734], [5.353, 0.875, 1.743], [1.573, 6.028, 4.241], [3.714, 0.817, 6.455], [9.196, 8.73, 2.081], [6.524, 4.596, 3.9], [10.126, 1.02, 3.197], [5.693, 9.714, 3.956], [3.053, 5.918, 1.508], [1.429, 0.234, 6.788], [7.173, 4.455, 8.941]]}}, "run_times": ["melt and quench on the learned potential PET-MAD-S 1.6 (with VASP's single points, to correct its pressure), 6 runs (100 atoms): 6,160 to 7,909 s each on 4 vCPUs (AMD EPYC).", "r²SCAN+rVV10 relaxation in VASP, 6 runs (100 atoms): 205 to 458 s each on 16 vCPUs (AMD EPYC, Intel Xeon).", "r²SCAN response to a field in VASP, 4 runs (100 atoms): 666 to 1,438 s each on 16 vCPUs (AMD EPYC).", "r²SCAN+rVV10 force constants in VASP, 4 runs (100 atoms): 356 to 914 s each on 16 vCPUs (AMD EPYC, Intel Xeon).", "r²SCAN+rVV10 elastic constants in VASP, 6 runs (100 atoms): 471 to 1,249 s each on 16 vCPUs (AMD EPYC, Intel Xeon).", "HSE06 levels in VASP, 4 runs (100 atoms): 81 to 263 s each on 16 vCPUs (AMD EPYC).", "r²SCAN optical spectrum in VASP, 4 runs (100 atoms): 308 to 485 s each on 16 vCPUs (AMD EPYC)."]}